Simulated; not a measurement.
{"material": "amorphous Hf₀.₇Al₀.₃O₁.₈₅ on monolayer WSe₂", "family": "amorphous insulators on monolayer channels", "design": {"channel": "WSe2", "host": "Hf", "guest": "Al", "share": 0.3, "nitrogen": 0}, "what": "one periodic stack of amorphous Hf₀.₇Al₀.₃O₁.₈₅ and monolayer WSe₂, with two interfaces", "formula": "Al14Hf32W12H8O89Se24", "method": "A stack is periodic, with one perfect trigonal prismatic sheet of 12 formula units between the two faces of a film of the insulator. The film was melted and quenched alone by the learned potential PET-MAD, with every mass set to 25 u, and four hydrogens on each face, which extra anions balance (two H₂O in an oxide). Restraints kept it within 21 Å, the anions apart, and each hydrogen on an anion near its face. That potential, with D3's dispersion, laid the sheet on the film and set the stack's height. Then r²SCAN+rVV10 relaxed its atoms for up to about eight steps at Γ, and r²SCAN at one other k-point lined up the sheet and the film's middle by the potentials at their atoms. The insulator's edges are medians over 6 cells of the glass alone, which PET-MAD quenched and r²SCAN relaxed. They are from PBE0 with 1/ε∞ of exact exchange, in one snapshot of PET-MAD's zero-point and 300 K vibrations. The sheet is cut from the 2H crystal, as r²SCAN+rVV10 relaxes that. Its edges are the free sheet's in HSE06, each moved as spin–orbit coupling moves r²SCAN's. The code is our DFT code, but for the crystal, the spin–orbit shifts and the glass's ε∞, which are VASP's.", "check_against_measurements": {"summary": "This method failed its check, against 20 barriers for holes by photoemission on MoS₂ and WS₂ of one or more layers. A change of insulator was 1.31 eV off (root mean square), where 0.5 was allowed and predicting no change gives 1.28. The values were 1.0 eV off, and the worst, one each of TiO₂ and ZnO, 2.5 eV. Three changes of channel on silica were 0.95 eV off, against 0.57. Six conduction edges by internal photoemission were from 0.4 eV too low to 1.4 eV too high. These figures are from before hydrogen was tethered to the anions in the melt. The channel's gap, which the barrier for electrons subtracts, is unchecked, as are the density, the permittivity and the bonds.", "properties": {}}, "caveats": ["The barriers rest on the dipoles of the film's faces, which the potential and the assumed amount of hydrogen set, and the standard errors leave that out. The potential feels no long-range field, and nothing keeps a film unpolarised. So a stack's barriers are for the film's middle, between faces whose own can differ by 2 eV. An insulator that is grown on a sheet may meet it quite differently, and its screening of the sheet's gap isn't included.", "A stack has a gap if r²SCAN gives it over 0.3 eV at its one k-point. The others are averaged in, and the mean is unsound if they are the majority.", "By our own rule, a cell is partly crystallised if its cations' strongest Bragg peak is over half a perfect crystal's. Glassy ones have 0.15 to 0.4 of it, and some lie between.", "The hybrid's gaps of these glasses can miss those of real films by about 2 eV either way. Silica's is 9.9 eV against a measured 8.9 (Afanas'ev and Stesmans, 2000).", "The quick quench leaves defects in some films, such as molecules of water, or silicon with under four anions."], "this_stack": {"electron_barrier_ev": 1.735, "hole_barrier_ev": 2.879, "r2scan_gap_at_one_k_point_ev": 2.313}, "mean_of_all_stacks": {"electron_barrier_ev": 1.638, "hole_barrier_ev": 2.976, "percent_with_a_gap": 100.0}, "partly_crystallised": false, "strongest_bragg_peak_of_the_cations": 0.3, "closest_pair_across_without_hydrogen": {"atoms": "Se–O", "angstrom": 3.21}, "hydrogens_on_no_anion": 0, "oxygens_with_two_or_more_hydrogens": 1, "quench_ps": 14.4, "structure_from_learned_potential": {"lattice_angstrom": [[11.424, 0.0, 0.0], [-5.712, 9.894, 0.0], [0.0, 0.0, 27.296]], "sites_fractional": [["W", 0.1661, 0.6602, 0.0571], ["Se", 0.8334, 0.3275, 0.996], ["Se", 0.8331, 0.3273, 0.1181], ["W", 0.333, 0.994, 0.0573], ["Se", 0.9995, 0.6608, 0.9963], ["Se", 0.9996, 0.66, 0.1181], ["W", 0.1666, 0.1606, 0.0572], ["Se", 0.8342, 0.8282, 0.9969], ["Se", 0.832, 0.8268, 0.1179], ["W", 0.3324, 0.4925, 0.0563], ["Se", 0.0003, 0.1608, 0.9961], ["Se", 0.0001, 0.1612, 0.1183], ["W", 0.4999, 0.8269, 0.0568], ["Se", 0.166, 0.4938, 0.9958], ["Se", 0.1669, 0.4937, 0.1178], ["W", 0.4995, 0.3267, 0.0569], ["Se", 0.1665, 0.9936, 0.9964], ["Se", 0.1669, 0.9943, 0.1184], ["W", 0.6663, 0.6596, 0.0567], ["Se", 0.333, 0.3262, 0.9955], ["Se", 0.3333, 0.3275, 0.1179], ["W", 0.8338, 0.9952, 0.0572], ["Se", 0.5002, 0.6601, 0.9957], ["Se", 0.4991, 0.6587, 0.1167], ["W", 0.6667, 0.1611, 0.0569], ["Se", 0.3331, 0.8272, 0.9962], ["Se", 0.3337, 0.8268, 0.1178], ["W", 0.8328, 0.4937, 0.0571], ["Se", 0.4995, 0.16, 0.996], ["Se", 0.4999, 0.1605, 0.1182], ["W", 0.0005, 0.8275, 0.0576], ["Se", 0.6664, 0.4933, 0.996], ["Se", 0.666, 0.4937, 0.1179], ["W", 0.9998, 0.3272, 0.057], ["Se", 0.6669, 0.994, 0.9961], ["Se", 0.6662, 0.9942, 0.1175], ["O", 0.5075, 0.386, 0.4146], ["O", 0.7202, 0.6881, 0.5756], ["O", 0.2336, 0.2999, 0.8149], ["O", 0.9985, 0.0874, 0.6652], ["O", 0.7437, 0.0302, 0.7226], ["O", 0.539, 0.8094, 0.2116], ["O", 0.7258, 0.4552, 0.5958], ["Hf", 0.8341, 0.635, 0.6385], ["Al", 0.0107, 0.1753, 0.4167], ["O", 0.2227, 0.9612, 0.302], ["Hf", 0.4548, 0.7592, 0.3922], ["O", 0.6873, 0.4212, 0.6906], ["Hf", 0.3352, 0.5057, 0.7777], ["Hf", 0.8905, 0.358, 0.4644], ["Al", 0.7113, 0.0875, 0.4173], ["O", 0.146, 0.9811, 0.7076], ["O", 0.9697, 0.9961, 0.32], ["O", 0.7675, 0.8881, 0.4975], ["O", 0.6961, 0.9185, 0.3016], ["O", 0.9227, 0.5071, 0.7544], ["Hf", 0.1527, 0.0565, 0.4686], ["O", 0.1743, 0.8114, 0.6148], ["Al", 0.3848, 0.0252, 0.3319], ["O", 0.8885, 0.7066, 0.4865], ["O", 0.8032, 0.4256, 0.5096], ["O", 0.4701, 0.3485, 0.6323], ["Hf", 0.618, 0.3316, 0.3769], ["O", 0.2431, 0.0874, 0.6138], ["Hf", 0.665, 0.6769, 0.8258], ["O", 0.0825, 0.5499, 0.3197], ["O", 0.8253, 0.8601, 0.7232], ["O", 0.7198, 0.6764, 0.8931], ["Hf", 0.6304, 0.7922, 0.693], ["Hf", 0.9334, 0.4563, 0.5752], ["O", 0.9917, 0.3043, 0.6744], ["O", 0.2912, 0.1038, 0.7972], ["O", 0.0846, 0.6302, 0.4921], ["O", 0.4289, 0.6963, 0.5446], ["O", 0.9892, 0.9053, 0.4229], ["Hf", 0.1622, 0.7454, 0.3067], ["O", 0.6344, 0.2011, 0.7755], ["O", 0.3114, 0.0225, 0.3928], ["O", 0.9439, 0.5147, 0.6475], ["O", 0.7288, 0.8655, 0.8095], ["O", 0.8864, 0.2198, 0.314], ["O", 0.2904, 0.7595, 0.2468], ["Hf", 0.5097, 0.4542, 0.6961], ["Al", 0.1123, 0.296, 0.524], ["O", 0.2519, 0.4362, 0.4975], ["O", 0.7975, 0.2621, 0.5967], ["Hf", 0.7289, 0.5572, 0.5291], ["O", 0.9382, 0.7169, 0.7025], ["Hf", 0.627, 0.2775, 0.6325], ["O", 0.7735, 0.5958, 0.7922], ["O", 0.9485, 0.8536, 0.6278], ["O", 0.5016, 0.8523, 0.721], ["O", 0.995, 0.3547, 0.5234], ["O", 0.1526, 0.5659, 0.5766], ["O", 0.4744, 0.6995, 0.3215], ["Hf", 0.0045, 0.6972, 0.4325], ["O", 0.8436, 0.0618, 0.3922], ["O", 0.6496, 0.7734, 0.3906], ["Hf", 0.1063, 0.9789, 0.3568], ["Al", 0.3395, 0.9344, 0.4404], ["Al", 0.8043, 0.0463, 0.5199], ["Hf", 0.3715, 0.2614, 0.5699], ["Hf", 0.6162, 0.7855, 0.576], ["O", 0.3131, 0.2228, 0.493], ["Hf", 0.6995, 0.3949, 0.7618], ["O", 0.5549, 0.9562, 0.4035], ["O", 0.7333, 0.2526, 0.4033], ["Hf", 0.108, 0.7903, 0.5419], ["Al", 0.8316, 0.9824, 0.7652], ["O", 0.8279, 0.6588, 0.3912], ["O", 0.2273, 0.6576, 0.6839], ["Hf", 0.438, 0.4515, 0.4679], ["Hf", 0.0471, 0.0442, 0.5968], ["O", 0.3564, 0.8402, 0.3366], ["O", 0.3043, 0.8185, 0.5392], ["O", 0.4706, 0.567, 0.8311], ["Hf", 0.0437, 0.4906, 0.7043], ["O", 0.1813, 0.248, 0.5729], ["O", 0.9331, 0.6427, 0.5701], ["O", 0.0715, 0.8085, 0.7912], ["O", 0.1771, 0.8852, 0.4698], ["Hf", 0.9325, 0.3887, 0.3494], ["O", 0.3226, 0.9144, 0.7347], ["Hf", 0.8318, 0.1295, 0.6431], ["Al", 0.3294, 0.7605, 0.7347], ["O", 0.6681, 0.6351, 0.6687], ["Al", 0.938, 0.6724, 0.7645], ["Hf", 0.2889, 0.9778, 0.658], ["O", 0.3047, 0.3608, 0.7134], ["O", 0.5057, 0.0322, 0.2805], ["O", 0.5134, 0.4286, 0.5334], ["Hf", 0.5711, 0.0599, 0.7248], ["O", 0.3121, 0.7655, 0.4374], ["O", 0.9982, 0.1125, 0.7708], ["O", 0.2945, 0.6519, 0.7821], ["O", 0.6414, 0.9747, 0.5506], ["O", 0.7006, 0.1801, 0.6743], ["O", 0.0784, 0.9596, 0.5356], ["Hf", 0.2736, 0.6306, 0.4965], ["O", 0.9397, 0.5043, 0.4128], ["Al", 0.9714, 0.8904, 0.6917], ["O", 0.0319, 0.1525, 0.4814], ["O", 0.469, 0.1352, 0.6818], ["Hf", 0.1027, 0.2409, 0.7182], ["O", 0.0116, 0.3283, 0.4091], ["O", 0.4059, 0.609, 0.4413], ["O", 0.4278, 0.9295, 0.6228], ["Hf", 0.3092, 0.7205, 0.6109], ["Al", 0.8532, 0.0539, 0.3249], ["Al", 0.2025, 0.9506, 0.7658], ["O", 0.498, 0.1747, 0.5743], ["O", 0.4989, 0.6126, 0.7324], ["O", 0.9102, 0.1005, 0.5731], ["O", 0.7199, 0.9176, 0.6333], ["Al", 0.6521, 0.7527, 0.3263], ["O", 0.527, 0.3893, 0.7627], ["O", 0.1227, 0.407, 0.752], ["Hf", 0.4915, 0.8482, 0.2759], ["O", 0.7075, 0.6546, 0.3014], ["O", 0.7836, 0.1473, 0.4758], ["O", 0.1456, 0.1478, 0.3992], ["O", 0.4618, 0.0413, 0.4814], ["O", 0.7794, 0.4444, 0.3316], ["Al", 0.8205, 0.6179, 0.3281], ["Hf", 0.483, 0.0014, 0.5484], ["O", 0.6348, 0.6082, 0.4739], ["O", 0.4976, 0.2022, 0.3335], ["O", 0.0921, 0.7852, 0.3689], ["Hf", 0.7826, 0.7801, 0.4421], ["O", 0.9619, 0.6999, 0.2841], ["O", 0.4832, 0.7108, 0.634], ["H", 0.9425, 0.7553, 0.2628], ["H", 0.2759, 0.737, 0.2125], ["H", 0.5738, 0.1245, 0.2747], ["H", 0.6255, 0.8196, 0.2037], ["H", 0.1355, 0.2424, 0.8156], ["H", 0.8062, 0.7336, 0.9078], ["H", 0.2652, 0.2325, 0.8109], ["H", 0.3836, 0.1634, 0.7873]]}, "structure_after_r2scan": {"lattice_angstrom": [[11.424, 0.0, 0.0], [-5.712, 9.894, 0.0], [0.0, 0.0, 27.296]], "sites_fractional": [["W", 0.2246, 0.6742, 0.0511], ["Se", 0.8912, 0.341, 0.9902], ["Se", 0.8911, 0.3409, 0.1125], ["W", 0.3911, 0.008, 0.0511], ["Se", 0.0578, 0.6744, 0.9901], ["Se", 0.0582, 0.6743, 0.1125], ["W", 0.2247, 0.1744, 0.0513], ["Se", 0.8926, 0.8424, 0.9907], ["Se", 0.8914, 0.8411, 0.1124], ["W", 0.3907, 0.5073, 0.0512], ["Se", 0.0581, 0.1747, 0.9901], ["Se", 0.0582, 0.1747, 0.1126], ["W", 0.5581, 0.8413, 0.0512], ["Se", 0.2245, 0.5076, 0.9899], ["Se", 0.2247, 0.508, 0.1125], ["W", 0.5582, 0.3414, 0.0512], ["Se", 0.2246, 0.0079, 0.99], ["Se", 0.2251, 0.0081, 0.1126], ["W", 0.7249, 0.6741, 0.051], ["Se", 0.3914, 0.3411, 0.99], ["Se", 0.3913, 0.341, 0.1124], ["W", 0.8913, 0.0085, 0.0514], ["Se", 0.5575, 0.6742, 0.9901], ["Se", 0.5583, 0.6736, 0.1118], ["W", 0.7245, 0.174, 0.0513], ["Se", 0.3915, 0.8412, 0.9899], ["Se", 0.3909, 0.8412, 0.1121], ["W", 0.8911, 0.5077, 0.0513], ["Se", 0.5582, 0.1746, 0.9901], ["Se", 0.5579, 0.1744, 0.1124], ["W", 0.059, 0.8415, 0.0514], ["Se", 0.7248, 0.5077, 0.9899], ["Se", 0.7246, 0.5079, 0.1125], ["W", 0.0582, 0.3414, 0.0513], ["Se", 0.7247, 0.0076, 0.9899], ["Se", 0.7246, 0.0078, 0.1126], ["O", 0.4945, 0.3852, 0.4168], ["O", 0.7074, 0.6846, 0.5784], ["O", 0.2184, 0.2935, 0.8179], ["O", 0.9892, 0.0822, 0.6678], ["O", 0.747, 0.059, 0.7236], ["O", 0.5243, 0.8096, 0.2131], ["O", 0.7144, 0.4541, 0.5984], ["Hf", 0.8271, 0.6353, 0.6404], ["Al", 0.9935, 0.1719, 0.4186], ["O", 0.2054, 0.9582, 0.3044], ["Hf", 0.4375, 0.7561, 0.3934], ["O", 0.6742, 0.4047, 0.6934], ["Hf", 0.3231, 0.5004, 0.7804], ["Hf", 0.8738, 0.3543, 0.4665], ["Al", 0.6937, 0.0842, 0.4192], ["O", 0.1335, 0.9744, 0.7098], ["O", 0.9491, 0.9908, 0.3219], ["O", 0.7497, 0.8827, 0.5021], ["O", 0.6764, 0.9167, 0.3046], ["O", 0.9125, 0.507, 0.7557], ["Hf", 0.1392, 0.0528, 0.4694], ["O", 0.157, 0.8067, 0.6164], ["Al", 0.3672, 0.0206, 0.3344], ["O", 0.8712, 0.7023, 0.4883], ["O", 0.7886, 0.4227, 0.5119], ["O", 0.4574, 0.3436, 0.6331], ["Hf", 0.6036, 0.33, 0.3786], ["O", 0.2301, 0.0834, 0.6145], ["Hf", 0.6554, 0.6799, 0.826], ["O", 0.0681, 0.5473, 0.3226], ["O", 0.8074, 0.8634, 0.7223], ["O", 0.72, 0.6912, 0.8921], ["Hf", 0.6123, 0.7723, 0.691], ["Hf", 0.925, 0.4585, 0.5766], ["O", 0.975, 0.3009, 0.6771], ["O", 0.2815, 0.1014, 0.798], ["O", 0.0686, 0.6261, 0.4951], ["O", 0.4204, 0.6993, 0.5437], ["O", 0.973, 0.9016, 0.4255], ["Hf", 0.1443, 0.7413, 0.3086], ["O", 0.6302, 0.2, 0.7724], ["O", 0.2916, 0.0173, 0.3954], ["O", 0.9386, 0.5221, 0.6494], ["O", 0.7107, 0.8654, 0.8082], ["O", 0.8703, 0.2178, 0.3166], ["O", 0.269, 0.7529, 0.2486], ["Hf", 0.4922, 0.4389, 0.6987], ["Al", 0.0986, 0.2931, 0.5257], ["O", 0.2384, 0.4335, 0.4997], ["O", 0.7967, 0.2729, 0.6026], ["Hf", 0.7136, 0.5529, 0.5319], ["O", 0.9217, 0.7187, 0.7056], ["Hf", 0.6119, 0.2724, 0.6334], ["O", 0.7628, 0.5979, 0.7933], ["O", 0.9375, 0.8518, 0.6293], ["O", 0.4989, 0.8479, 0.7227], ["O", 0.9805, 0.3509, 0.5247], ["O", 0.1421, 0.5599, 0.5783], ["O", 0.4566, 0.6962, 0.3226], ["Hf", 0.9887, 0.6939, 0.4353], ["O", 0.8261, 0.0581, 0.3945], ["O", 0.6329, 0.7714, 0.3927], ["Hf", 0.0867, 0.9743, 0.3581], ["Al", 0.3252, 0.9311, 0.4425], ["Al", 0.7938, 0.0468, 0.5216], ["Hf", 0.3578, 0.2581, 0.5712], ["Hf", 0.6093, 0.7873, 0.5742], ["O", 0.2971, 0.2197, 0.4948], ["Hf", 0.6905, 0.3924, 0.7645], ["O", 0.5358, 0.9535, 0.4062], ["O", 0.7166, 0.2498, 0.4056], ["Hf", 0.0941, 0.7895, 0.5442], ["Al", 0.8145, 0.9862, 0.7649], ["O", 0.8099, 0.656, 0.3936], ["O", 0.2196, 0.6542, 0.686], ["Hf", 0.4239, 0.4502, 0.4697], ["Hf", 0.035, 0.0422, 0.5983], ["O", 0.3385, 0.8366, 0.3386], ["O", 0.2886, 0.8132, 0.5413], ["O", 0.4616, 0.5641, 0.8325], ["Hf", 0.0326, 0.489, 0.7058], ["O", 0.1679, 0.2465, 0.575], ["O", 0.9193, 0.641, 0.5711], ["O", 0.0657, 0.8036, 0.793], ["O", 0.1622, 0.8811, 0.4718], ["Hf", 0.9166, 0.3867, 0.3516], ["O", 0.3166, 0.9105, 0.736], ["Hf", 0.8161, 0.1243, 0.6446], ["Al", 0.3251, 0.7573, 0.7362], ["O", 0.6539, 0.6201, 0.6718], ["Al", 0.9274, 0.6716, 0.7666], ["Hf", 0.2749, 0.975, 0.6596], ["O", 0.2886, 0.3469, 0.7158], ["O", 0.4841, 0.0257, 0.2822], ["O", 0.4998, 0.4245, 0.535], ["Hf", 0.5566, 0.0527, 0.7234], ["O", 0.2945, 0.7616, 0.4389], ["O", 0.9849, 0.1085, 0.773], ["O", 0.2894, 0.6511, 0.7845], ["O", 0.632, 0.9804, 0.5534], ["O", 0.6423, 0.1202, 0.6587], ["O", 0.0645, 0.958, 0.5368], ["Hf", 0.26, 0.6283, 0.4981], ["O", 0.9228, 0.5011, 0.4151], ["Al", 0.958, 0.8936, 0.6932], ["O", 0.0152, 0.1482, 0.4834], ["O", 0.4505, 0.1355, 0.6847], ["Hf", 0.0869, 0.2373, 0.7207], ["O", 0.9951, 0.3252, 0.4112], ["O", 0.389, 0.6054, 0.4422], ["O", 0.4074, 0.9204, 0.6248], ["Hf", 0.2972, 0.7148, 0.6126], ["Al", 0.8341, 0.0507, 0.3268], ["Al", 0.1946, 0.9466, 0.7673], ["O", 0.484, 0.1711, 0.5751], ["O", 0.477, 0.5984, 0.7316], ["O", 0.8979, 0.0991, 0.5751], ["O", 0.7089, 0.908, 0.6342], ["Al", 0.6346, 0.7511, 0.328], ["O", 0.5155, 0.3829, 0.7658], ["O", 0.1126, 0.4066, 0.7537], ["Hf", 0.4727, 0.8425, 0.2758], ["O", 0.6901, 0.652, 0.304], ["O", 0.7684, 0.1435, 0.4773], ["O", 0.1274, 0.1436, 0.4006], ["O", 0.4457, 0.0366, 0.4844], ["O", 0.765, 0.443, 0.3334], ["Al", 0.8039, 0.6161, 0.3304], ["Hf", 0.468, 0.9965, 0.5511], ["O", 0.6185, 0.6079, 0.4769], ["O", 0.4812, 0.1971, 0.337], ["O", 0.0713, 0.7792, 0.3705], ["Hf", 0.7657, 0.7761, 0.444], ["O", 0.9447, 0.6968, 0.286], ["O", 0.4709, 0.7034, 0.6329], ["H", 0.9235, 0.7466, 0.2625], ["H", 0.2495, 0.7157, 0.2159], ["H", 0.5481, 0.1162, 0.2721], ["H", 0.5806, 0.7884, 0.1933], ["H", 0.1202, 0.2343, 0.8175], ["H", 0.8029, 0.7605, 0.9065], ["H", 0.2512, 0.227, 0.8146], ["H", 0.3682, 0.1667, 0.7844]]}, "definitions": "The barrier for holes is the channel's valence edge less the insulator's, and that for electrons is the insulator's conduction edge less the channel's. By our own rule, the glass's valence edge passes over one filled level for every 20 anions, which in oxides usually puts it 0.2 to 0.7 eV under the highest, and with nitrogen can put it further. Its conduction edge passes over up to as many empty levels that are spread over fewer than ten atoms.", "run_times": ["r²SCAN and HSE06 on the channel in our DFT code, 2 runs (3 to 12 atoms): 24 to 45 s each on 16 vCPUs (AMD EPYC, Intel Xeon).", "melt, quench and vibrations of the glass with PET-MAD, 6 runs (114 atoms): 2,317 to 2,909 s each on 4 vCPUs (AMD EPYC).", "r²SCAN relaxation of the glass in our DFT code, 6 runs (114 atoms): 196 to 564 s each on 16 vCPUs (AMD EPYC, Intel Xeon).", "levels of the glass in our DFT code, once with HSE06 and twice with dielectric-dependent PBE0, 6 runs (114 atoms): 466 to 752 s each on 16 vCPUs (AMD EPYC).", "melt and quench of the film with PET-MAD, 16 runs (143 atoms): 2,256 to 2,747 s each on 4 vCPUs (AMD EPYC).", "relaxation of the sheet on the film with PET-MAD and D3, 16 runs (179 atoms): 626 to 831 s each on 4 vCPUs (AMD EPYC).", "r²SCAN+rVV10 relaxation of the stack in our DFT code, 16 runs (179 atoms): 113 to 204 s each on 16 vCPUs (AMD EPYC, Intel Xeon)."]}